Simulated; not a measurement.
{"formula": "Li2PbO3", "space_group": "C2/c", "property": "spin–orbit splittings at the band edges", "method": {"name": "r²SCAN with spin–orbit coupling", "program": "dft", "known_error": "In our tests on 11 semiconductors with no atom heavier than tellurium, r²SCAN's split-off energies were typically 5% under the measured ones (in Carrier and Wei, arXiv:cond-mat/0403409), while its gaps are usually too narrow, and its spin splittings have had only one test against measurement (Sakano et al., arXiv:1205.3005)."}, "notes": ["The bands, and so the gap, were made self-consistent with spin–orbit coupling, with no atom moved.", "The crystal has an inversion, which with time reversal keeps every level twofold, so no band's spins are split.", "Coordinates of k are in the reciprocal axes of the conventional cell.", "The remaining notes are on the crystal's structure and ground state.", "The gap in r²SCAN is typically 20 to 30% too narrow, by our tests."], "structure": {"cell": {"a": 5.478, "b": 9.491, "c": 10.162, "beta": 100.23}, "sites": [["Li", "4c", 0.25, 0.25, 0], ["Li", "4e", 0, 0.5849, 0.25], ["Li", "8f", 0.2286, 0.4245, 0.4988], ["Pb", "4e", 0, 0.2488, 0.25], ["Pb", "4e", 0, 0.9162, 0.25], ["O", "8f", 0.121, 0.0819, 0.1287], ["O", "8f", 0.1292, 0.4109, 0.1249], ["O", "8f", 0.131, 0.2463, 0.6285]], "relaxed_in": "r²SCAN", "starting_structure": "a calculated one from the Open Quantum Materials Database"}, "values": {"r²SCAN_gap_without_the_coupling_eV": 2.13, "r²SCAN_gap_with_the_coupling_eV": 2.14, "valence_top_at": "zone-boundary point k = (0, 1, 0)", "conduction_bottom_at": "Γ", "valence_spin_splitting_meV": 0, "valence_spin_splitting_coefficient_α_eV_Å": 0, "conduction_spin_splitting_meV": 0, "conduction_spin_splitting_coefficient_α_eV_Å": 0}, "ground_state": {"method": "r²SCAN", "program": "dft", "energy_above_hull_meV_per_atom": 9, "magnetic_order": "none"}, "notes_on_the_results": {"notes": ["Without the coupling, neither edge is a threefold level that lies clear of the other bands, so no split-off energy is given.", "The remaining notes are on the crystal's structure and ground state.", "The crystal lies 9 meV per atom above another structure of this formula, one from the Materials Project in space group C2/c too but with its atoms arranged differently."]}, "run_times": {"this_property": ["r²SCAN+SOC single point with band energies (24 atoms, 40 k-points, with a search for the band edges over many further k-points): 25 s on 16 vCPUs (AMD EPYC)."]}}